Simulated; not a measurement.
{"step": "WO* → W* + O*", "face": "tetragonal WSi₂(112)", "about": "Part of a network of reactions for the thermal atomic layer deposition of WSi2 on itself. The slab was cut from the crystal at rev-vdW-DF2's lattice (a = 3.226, c = 7.858 Å), and is 8.4 Å thick, with its lowest 57% of atoms held and Si outermost. In rev-vdW-DF2 it had the lowest surface energy of 19 endings of 9 low-index faces that aren't polar, each in its smallest cell, at chemical potentials midway between those of the film's equilibria with its two neighbouring solids. In rev-vdW-DF2's tests of this slab with Cl, CO and an adatom, a finer k-mesh than the energies' moved an energy of adsorption by up to 0.005 eV (0.3%), a wider cell (where the site was the same) by 0.04 eV (2.4%), and more held layers by 0.09 eV (5.5%), where the percentages are of those energies' mean size. Its outer atoms shift off their symmetric places, in patterns that lie within 0.02 eV a cell of one another. The film is taken to be this form of the crystal, though it may grow in another, or be amorphous.", "method": "Plane-wave PAW DFT in our DFT code. rev-vdW-DF2 made the structures and vibrations, from starts that learned potentials proposed, and r²SCAN+rVV10, optB88-vdW and RPBE are single points on those structures. optB88-vdW is close kin to rev-vdW-DF2, so their agreement shows little, and RPBE has no dispersion, so it binds large fragments too weakly. A star marks what is adsorbed. Each fragment is alone in its cell on a clean face, where a film that grows is crowded and rough. Energies are electronic, with no zero-point energy unless they say so. The slab is W24Si60, with its lowest 48 atoms held, in a cell of 1.24 nm² by 22.5 Å, with a dipole correction. Its k-mesh is 2×2 shifted for structures and 3×3 for energies, which are extrapolated from a Gaussian smearing of 0.2 eV. Each energy had a search for lower electronic states. rev-vdW-DF2's also tested for a magnet, and the other methods have spin only where it found one. Wavenumbers are with the slab held still, so by the reduced mass the stretch of a bond to one of its atoms is too low, by up to about half where that atom is much the lighter. Reactants and products are each at their lowest found, and apart, from runs that aren't among those timed here. Atoms count as bonded within 1.22 times the sum of their covalent radii plus 0.1 Å, and hollows of different stacking aren't told apart.", "search": "The learned potential PET-MAD began 18 scans and 40 guesses with the bonds half made, and refined the lowest, which it also tried at 24 other places. Another learned potential climbed from 32 copies of the lowest tops. DFT tried 1 of the lowest paths, and a lower one may exist. Moves between sites and conformers are taken to be faster than the step. One calculator jumped between all these structures, which is the likely cause of any warning on its trajectory's energy.", "known_errors": ["Against 15 barriers of small molecules on Ru, Rh, Ir and NiAl, derived from measurements (three are those of functionals that match molecular beams, one of them RPBE), the mean absolute error was 0.41 eV (46% of the mean size) in rev-vdW-DF2, 0.50 (55%) in r²SCAN+rVV10, 0.35 (39%) in optB88-vdW and 0.16 (18%) in RPBE. On average rev-vdW-DF2 put the 7 from the gas 0.56 eV (77%) too low, the 5 splittings on the surface 0.29 eV (31%) too low and the 3 recombinations 0.28 eV (22%) too high. In rev-vdW-DF2, 29 differences between them of over 0.2 eV (0.87 on average) were 58% off, and 86% had the right sign. So rev-vdW-DF2 missed our pass mark (0.2 eV and 25%, with differences under 50% off and 85% right in sign). RPBE met it. Trends between faces are barely tested. No measured case had a halogen, a precursor or a large ligand, or was on Mo or a silicide.", "In all 26 whole reactions that were checked against tabulated enthalpies (of metal halides, carbonyls and RuO₄), all four methods put the way from the gaseous precursor to the film too far uphill, by a mean 1.6 to 1.9 eV a molecule (47% to 57% of the mean size). Their spread doesn't show this error, and how it's shared among the steps is unknown.", "A random 162 steps were searched again on PET-MAD alone, about three times as hard and from another seed. In rev-vdW-DF2 its top was over 0.1 eV lower (about 14% of a typical barrier) in 24, and that much higher in 11. Only 10 of the lower ones were converged saddles that lead to the products, and those were at most 0.5 eV lower.", "As a test of the program alone, VASP made r²SCAN+rVV10 single points on the same structures for 1099 steps of smaller fragments without spin. Its barriers differed from our DFT code's by a mean 0.004 eV (0.6% of their mean size), and by at most 0.03."], "outcome": "The top is a saddle that was converged on DFT's forces, with a negative curvature along its mode. DFT relaxations from its two sides gave the structures before and after it. Those could stop at 0.05 eV/Å, so either may be a shelf and no true minimum.", "top_above_the_reactants_eV": {"rev-vdW-DF2": 1.63, "r²SCAN+rVV10": 1.69, "optB88-vdW": 1.57, "RPBE": 2.04, "range": "0.47 eV, 27% of their mean size (0.12 eV without RPBE)"}, "reaction_energy_eV": {"rev-vdW-DF2": 0.91, "r²SCAN+rVV10": 0.82, "optB88-vdW": 0.88, "RPBE": 1.21, "range": "0.39 eV, 41% of their mean size (0.09 eV without RPBE)", "signs": "agree"}, "rates": {"about": "By transition-state theory, at kT/h over the highest in free energy of the top and the two sides, with no tunnelling, diffusion or count of equivalent paths. Where two fragments meet, a constant is per site, and is to be multiplied by both coverages. The adsorbate's atoms vibrate harmonically on a rigid slab, with imaginary modes and those under 50 cm⁻¹ raised to that, which understates the entropy of what is loosely bound.", "°C": [200, 300, 400], "forward": {"rev-vdW-DF2_zero_point_change_to_the_top_eV": -0.02, "rev-vdW-DF2_prefactor_over_the_top_at_300_°C_per_s": "1.2e+12", "log10_rate_constant_per_s": {"rev-vdW-DF2": [-5.1, -2.1, 0.1], "r²SCAN+rVV10": [-5.8, -2.6, -0.4], "optB88-vdW": [-4.5, -1.6, 0.5], "RPBE": [-9.5, -5.7, -3.0], "range": [5.0, 4.1, 3.5], "range_without_RPBE": [1.3, 1.0, 0.9]}}, "backward": {"rev-vdW-DF2_zero_point_change_to_the_top_eV": -0.02, "rev-vdW-DF2_prefactor_over_the_top_at_300_°C_per_s": "4.4e+12", "log10_rate_constant_per_s": {"rev-vdW-DF2": [5.3, 6.6, 7.5], "r²SCAN+rVV10": [3.6, 5.2, 6.3], "optB88-vdW": [5.5, 6.8, 7.7], "RPBE": [4.0, 5.5, 6.6], "range": [1.9, 1.6, 1.4], "range_without_RPBE": [1.9, 1.6, 1.4]}}}, "in_rev-vdW-DF2": {"apart": {"WO*": "W to 5 Si and 2 W", "W*": "W to 5 Si and 2 W", "O*": "O to 2 Si"}, "along_the_path": {"before": {"eV_against_the_top_on_the_structures_mesh": -0.07, "parting_W1–O2_Å": 2.08, "bonded": "W to 5 Si and 2 W; O to 1 Si and 1 W"}, "top": {"eV_against_the_top_on_the_structures_mesh": 0.0, "parting_W1–O2_Å": 2.24, "bonded": "W to 5 Si and 2 W; O to 2 Si and 1 W"}, "after": {"eV_against_the_top_on_the_structures_mesh": -0.2, "parting_W1–O2_Å": 2.97, "bonded": "W to 5 Si and 2 W; O to 2 Si and 1 W"}}, "at_the_top": {"bonds_to_the_slab_Å": {"W1–Si(s)": [2.4, 2.41, 2.52, 2.59, 2.66], "W1–W(s)": [2.79, 3.21], "O2–Si(s)": [1.76, 2.16], "O2–W(s)": [2.22]}, "own_bonds_Å": {"W1–O2": 2.24}, "bader_charge_e": -1.31, "bader_charges_e": {"W1": 0.12, "O2": -1.43}, "work_function_eV": {"clean": 4.63, "with_it": 4.57}, "d_band_centre_of_the_bonded_atoms_when_clean_eV": -0.31, "largest_move_of_a_slab_atom_Å": 0.62, "wavenumbers_cm-1": "48 132 162 194 338 477", "structure_Å": "W1 0.00 0.00 0.49; O2 0.82 2.09 0.47; Si(s) 0.11 -0.28 -1.89; W(s) -0.67 2.14 -1.17; W(s) 2.54 -1.05 -1.18; Si(s) 2.11 1.32 -0.45; Si(s) -1.54 -1.82 -0.53; Si(s) -2.37 0.39 0.32; Si(s) 0.76 -2.38 0.15; Si(s) 0.74 4.20 0.06"}}, "doubts": ["Some of these results are doubtful; see the notes after them."], "notes_on_the_results": {"doubts": ["O* moves distant atoms of the slab by up to 0.49 Å, so its energy may include a change of the face itself.", "On a rigid slab the saddle has no imaginary mode, so its lowest one is left out of the rates."]}, "run_times": ["a search for a fragment's poses with the learned potential PET-MAD (86 atoms): 164 s on 16 vCPUs (AMD EPYC).", "a search for a step's saddles with the learned potential PET-MAD (86 atoms): 1,101 s on 16 vCPUs (AMD EPYC).", "rev-vdW-DF2 search for a saddle and its ends in our DFT code, with the learned potential PET-MAD choosing the steps (86 atoms): 313 s on 16 vCPUs (AMD EPYC).", "rev-vdW-DF2 relaxation of a slab in our DFT code (84 atoms): 26 s on 16 vCPUs (AMD EPYC).", "rev-vdW-DF2 single point on a slab in our DFT code, with a search for lower electronic states, 3 runs (84 to 86 atoms): 18 to 315 s each on 16 vCPUs (AMD EPYC).", "r²SCAN+rVV10 single point on a slab in our DFT code, with a search for lower electronic states, 2 runs (84 to 86 atoms): 68 to 194 s each on 16 vCPUs (AMD EPYC).", "optB88-vdW single point on a slab in our DFT code, with a search for lower electronic states, 2 runs (84 to 86 atoms): 23 to 41 s each on 16 vCPUs (AMD EPYC).", "RPBE single point on a slab in our DFT code, with a search for lower electronic states, 2 runs (84 to 86 atoms): 18 to 27 s each on 16 vCPUs (AMD EPYC).", "searches for saddles and their ends with a learned potential, and not DFT (86 atoms): 26 s on one shared H100.", "rev-vdW-DF2 force constants of an adsorbate by finite differences in our DFT code (86 atoms): 177 s on 16 vCPUs (AMD EPYC)."]}